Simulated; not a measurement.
{"formula": "Ba3OSe2", "space_group": "C2/c", "property": "lattice thermal conductivity", "of": {"temperature_K": 600}, "method": {"name": "the phonons' Boltzmann equation with three-phonon, four-phonon and isotope scattering, and wave-like tunnelling between branches, on forces from r²SCAN+rVV10", "program": "The DFT code, phono3py 4.13 and FourPhonon 1.3, with our own scripts for the force constants", "known_error": "In our tests near 300 K, some in PBEsol, crystals that were too anharmonic for this method or had imaginary modes came out at 0.3 to 4 times the measured value."}, "notes": ["The crystal is taken as perfectly ordered, and any mixing of its elements on one kind of site, as in a solid solution, would usually lower the conductivity, and greatly if their masses differ widely.", "An element's sites are numbered in the order in which the structure lists them.", "Wavevectors q are in the reciprocal axes of the conventional cell.", "The remaining notes are on the crystal's structure and ground state.", "The gap in r²SCAN+rVV10 is typically 20 to 30% too narrow, by our tests."], "caution": "Some of these results are doubtful; see the notes after them.", "values": {"conductivity_W_per_m_K": null}, "structure": {"cell": {"a": 7.007, "b": 14.212, "c": 15.691, "beta": 94.71}, "sites": [["Ba", "4e", 0, 0.0137, 0.25], ["Ba", "4e", 0, 0.4003, 0.25], ["Ba", "8f", 0.185, 0.3245, 0.8684], ["Ba", "8f", 0.2363, 0.0975, 0.5318], ["O", "8f", 0.2224, 0.4958, 0.8416], ["Se", "8f", 0.2203, 0.2069, 0.3427], ["Se", "8f", 0.241, 0.1019, 0.9273]], "relaxed_in": "r²SCAN+rVV10", "starting_structure": "a calculated one from the Alexandria database"}, "ground_state": {"method": "r²SCAN+rVV10", "program": "dft", "energy_above_hull_meV_per_atom": 71, "magnetic_order": "none"}, "notes_on_the_results": {"notes": ["The conductivity isn't settled, since at 600 K the calculated widths of its phonons are on average 13.2% of their frequencies, and we trust this perturbation theory only up to 8%. The fitted force constants give no imaginary phonon.", "The solution itself came to 0.41 W/(m K), as a mean over directions. That and the figures below may be far off, and count as no values. In our tests, crystals that were too anharmonic mostly came out at 0.4 to 0.9 times their measured conductivities, but CuI at 4 times. The force constants were fitted to the forces in 70 randomly displaced supercells, with Born charges found by perturbation theory with r²SCAN.", "By direction, the solution came to 0.38 W/(m K) along a, 0.41 along b and 0.44 along c.", "The heat capacity is 1.26 MJ/(m³ K). In displacements as large as classical thermal motion's, the cubic forces are 29% of the harmonic ones. The strongest bonds set that figure, which says little of a loosely held atom. Over all the modes, most of which carry little heat, the phonons' widths are on average 13.2% of their frequencies. Four-phonon collisions make 26% of the scattering of those that carry the heat.", "Half of the heat is carried by phonons below 26 cm⁻¹, and nine tenths below 269, in a spectrum that reaches 420 and whose widest gap runs from 168 to 246. Half is carried by free paths of over 3.8 nm, in modes that hold 0.54% of the heat capacity. Half is carried by phonons that are faster than 1.6 km/s, and half by those that live longer than 2.0 ps. These medians follow whichever modes still carry the heat, so more scattering can raise them.", "By frequency, in steps of 50 cm⁻¹ from zero, the shares of the heat are 65, 14, 6, 2, 0, 6 and 3%, with 3% above 350. By branch, counted from the lowest at each wavevector, the first 6 carry 17, 25, 11, 3, 2 and 2%, and the other 66 together 40%.", "These are the 8 modes with the largest shares of the heat on this mesh of 270 wavevectors, each with its number of equivalent wavevectors, its frequency, speed and lifetime, and their joint share: branch 3 at q = (0, 1/5, 0), ×2, 18 cm⁻¹, 3.7 km/s, 12 ps, 5.3%; branch 2 at q = (0, 1/5, 1/3), ×4, 17 cm⁻¹, 2.0 km/s, 14 ps, 4.6%; branch 2 at q = (1/9, 0, 0), ×2, 10 cm⁻¹, 1.9 km/s, 27 ps, 3.9%; branch 1 at q = (0, 1/5, 0), ×2, 8 cm⁻¹, 1.6 km/s, 41 ps, 3.5%; branch 1 at q = (0, 0, 1/3), ×2, 12 cm⁻¹, 1.7 km/s, 16 ps, 2.8%; branch 2 at q = (0, 1/5, 0), ×2, 10 cm⁻¹, 2.1 km/s, 19 ps, 2.6%; branch 1 at q = (0, 1/5, 1/3), ×4, 14 cm⁻¹, 1.6 km/s, 10.0 ps, 2.3%; branch 2 at q = (1/9, 1/5, 0), ×4, 14 cm⁻¹, 1.9 km/s, 8.7 ps, 2.1%. The modes nearest Γ also stand for the longer waves that the mesh misses, so their shares, and those of the lowest frequencies, depend on the mesh. The four-phonon rates are sampled at random, so the lifetime and share of a mode that is scattered mostly that way can be far off.", "It would be 17% higher without four-phonon scattering, the same with one isotope of each element, and the same by relaxation times. Tunnelling between modes gives 60% of it, or 0.24 W/(m K), which is left out of the shares of the heat above. Our own correction for the longest sound waves, which phono3py's mesh samples poorly, gives 6% of the conductivity. In grains of 100 nm, whose walls scatter every phonon, it is 0.39 W/(m K), or 95% as much. That includes 0.24 W/(m K) of tunnelling, which was calculated again with the walls' scattering added to the modes' widths. Of the heat in those grains, tunnelling aside, half is carried below 33 cm⁻¹ and nine tenths below 275, and the lowest three branches carry 46%. With tunnelling, the conductivity within such a grain is 0.37 W/(m K) along a, 0.38 along b and 0.42 along c. Tunnelling isn't calculated again for the mean values without four-phonon scattering and with one isotope of each element, but is held at 0.24 W/(m K).", "By the fitted force constants, the lowest optical mode at Γ is 27 cm⁻¹, moving the atoms mostly along a, with 79% of its kinetic energy on Ba (34% on Ba1 and 33% on Ba2) and 19% on Se (10% on Se2); and the lowest mode of the waves that double the cell, at q = (0, 0, 1/2), is 18 cm⁻¹, moving the atoms mostly along a, with 71% of its kinetic energy on Ba (20% on Ba3 and 18% on Ba4) and 26% on Se (14% on Se2 and 12% on Se1). Under 40 cm⁻¹ the fit can be off by tens of cm⁻¹, and can hide a weak instability. A mode can be low because its atoms are heavy, so these shares needn't show which atom is held most loosely.", "At 600 K its phonons are strongly damped. Heat then also shifts their frequencies, which is left out, and can change the value by a third or more.", "A separate calculation of its harmonic spectrum, by frozen waves, found no imaginary mode at its own wavevectors."]}, "run_times": {"this_property": ["Drawing of randomly displaced supercells: 2 s on 4 vCPUs (AMD EPYC).", "r²SCAN+rVV10 single point, 74 runs: from 12 s (72 atoms, 1 k-point) to 2.3 min (72 atoms, 2 k-points) on 16 vCPUs, summing to 44 min.", "r²SCAN DFPT permittivity and Born charges with their ground state (24 atoms, 24 k-points, further k-points of its own for the field's response): 71 s on 16 vCPUs (Intel Xeon).", "phono3py and FourPhonon, phonon Boltzmann transport with three-phonon scattering and randomly sampled four-phonon processes, after a fit of force constants to given forces (24 atoms, 270 three-phonon q-points): 7.8 min on 16 vCPUs (AMD EPYC).", "Together these used 14 vCPU-hours."]}}